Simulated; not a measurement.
{"formula": "Sc2RhSn", "space_group": "P4/mmm", "property": "relaxed structure and formation energy", "method": {"name": "r²SCAN", "program": "dft", "known_error": "On alloys and other crystals with few anions or none in our tests, it missed measured formation enthalpies by 0.05 eV per atom and volumes by 1.5% on average. Its competing phases and elements may have used any of our builds. Put on one zero, their energies agreed within 0.13 meV per atom in nine of ten, but about one magnetic run in fifty ended in another state."}, "notes": ["A learned potential took the relaxation's first steps, and DFT finished it. No distortion of lower symmetry was looked for, except any that an order of spins or orbitals brings, so the crystal may be unstable against one.", "The values with spin–orbit coupling rest on a further run, with no atom moved. All the others leave it out.", "The hull is built from a list of measured and predicted phases of these elements, in the same method. Most of those were relaxed by a learned potential and then loosely by DFT, which in a few left the potential's cell as it was.", "In our tests the cohesive energies of 22 transition metals missed by 0.4 eV per atom on average, and a compound carries its elements' errors in proportion.", "The states at the Fermi level are averaged over about 0.1 eV.", "The formation energy is relative to hcp Sc (ferromagnetic in r²SCAN, unlike the real metal; the moments lower that metal by about 40 meV per Sc atom), fcc Rh and grey Sn.", "Our list of phases has no other structure of this formula, so none was compared.", "r²SCAN puts grey tin, the reference for Sn, about 0.1 eV per atom too far below white tin, the metal (against the real difference in Mehl et al., arXiv:2010.07168). So a metal's formation energy can be about 0.1 eV too high for each Sn atom, as our fit to measured intermetallics also finds, with a wide scatter. That changes its energy above the hull only where elemental Sn is a competing phase."], "values": {"formation_energy_eV_per_atom": -0.8, "energy_above_hull_meV_per_atom": 96, "cohesive_energy_eV_per_atom": 4.99, "band_gap_eV": 0.0, "states_at_fermi_level_per_eV_per_atom": 0.5, "unenhanced_sommerfeld_coefficient_mJ_per_K2_per_mol_of_atoms": 1.18, "density_g_per_cm3": 6.59, "volume_Å3_per_atom": 19.62, "magnetic_order": "none", "formation_energy_with_spin_orbit_eV_per_atom": -0.798, "band_gap_with_spin_orbit_eV": 0.0, "states_at_fermi_level_with_spin_orbit_per_eV_per_atom": 0.51, "dimensions_of_bonding": 3, "is_polar": false, "nearest_neighbours_Å": {"Sc–Rh": 2.79, "Sc–Sn": 3.16}, "neighbours": {"Sc": "4 Rh at 2.79 Å, 4 Sn at 3.16 Å and 5 Sc (4 at 3.20 and 1 at 3.26 Å)", "Rh": "8 Sc at 2.79 Å and 4 Rh at 3.20 Å [distorted cuboctahedron]", "Sn": "8 Sc at 3.16 Å and 4 Sn at 3.20 Å [cuboctahedron]"}, "shortest_distances_of_other_pairs_Å": {"Rh–Sn": 3.83}, "lowest_mixture_of_other_formulas": [{"formula": "Sc5Sn3", "space_group": "P6_3/mcm", "share_of_atoms": 0.462, "formation_energy_eV_per_atom": -0.753, "structure_is_from": "the Materials Project"}, {"formula": "ScRh", "space_group": "Pm-3m", "share_of_atoms": 0.269, "formation_energy_eV_per_atom": -1.075, "structure_is_from": "the Materials Project"}, {"formula": "Sc2Rh3Sn2", "space_group": "R3m", "share_of_atoms": 0.269, "formation_energy_eV_per_atom": -0.962, "structure_is_by_analogy": true}], "energy_above_that_mixture_meV_per_atom": 96}, "structure": {"cell": {"a": 3.2, "c": 7.665}, "sites": [["Sc", "2g", 0, 0, 0.2129], ["Rh", "1c", 0.5, 0.5, 0], ["Sn", "1d", 0.5, 0.5, 0.5]], "relaxed_in": "r²SCAN", "before_relaxation": {"source": "a calculated one from the Alexandria database", "space_group": "P4/mmm", "cell": {"a": 3.265, "c": 7.475}, "sites": [["Sc", "2g", 0, 0, 0.214], ["Rh", "1c", 0.5, 0.5, 0], ["Sn", "1d", 0.5, 0.5, 0.5]]}}, "notes_on_the_results": {"notes": ["No lower state came from starting with parallel or opposed spins. The first, coarse run had moments, which died in the relaxation."]}, "run_times": {"relaxation_and_ground_state": ["The learned potential PET-MAD, first guess at the structure, which DFT may not use (4 atoms): 16 s on 4 vCPUs (Intel Xeon).", "r²SCAN single point, 11 runs: from 7 s (4 atoms, 100 k-points, spin-polarised) to 37 s (8 atoms, 256 k-points, spin-polarised, light settings) on 4 vCPUs (Intel Xeon), summing to 3.0 min.", "r²SCAN relaxation, 2 runs (4 atoms, 486 k-points, spin-polarised, 5 steps): 18 to 30 s each on 4 vCPUs (Intel Xeon).", "r²SCAN relaxation (4 atoms, 2,700 k-points, 4 steps): 10 s on 16 vCPUs (AMD EPYC).", "r²SCAN single point with band energies (4 atoms, 576 k-points, bands at 234 k-points): 12 s on 4 vCPUs (Intel Xeon).", "r²SCAN single point with density of states (4 atoms, 2,000 k-points): 18 s on 4 vCPUs (Intel Xeon).", "r²SCAN+SOC single point with density of states (4 atoms, 2,000 k-points): 19 s on 16 vCPUs (AMD EPYC).", "Together these used 26 vCPU-minutes."]}}